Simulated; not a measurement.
{"formula": "Li3Sn2", "space_group": "P2_1/m", "property": "Bader charges", "method": {"name": "r²SCAN, with Bader's analysis of the density", "program": "our DFT code", "known_error": "In our tests on over 100 crystals, our DFT code's and VASP's mean charges of an element differed by 0.01 e in the median, and by about 0.3 e at most, in perchlorates, where our DFT code's match a calculation with all the electrons."}, "notes": ["Sites are numbered by element in the order of the structure's list, and are given only where an element's atoms differ by 0.05 e or more.", "A Bader charge is not an oxidation state: in a salt it's usually smaller, and in an alloy it also counts how the atoms share the space.", "Our own script averages the atoms' charges, and gives any maximum of the density on a bond between two like atoms of a non-metal or metalloid to those atoms.", "Electrons between the atoms, as in an electride, count as an atom's unless the density has a maximum there.", "The values leave out spin–orbit coupling."], "values": {"mean_charges_e": {"Li": 0.86, "Sn": -1.29}, "charges_of_unlike_sites_e": {"Sn1": -1.11, "Sn2": -1.47}, "mean_basin_volumes_Å3": {"Li": 4.1, "Sn": 43.5}}, "structure": {"cell": {"a": 4.443, "b": 4.311, "c": 10.602, "beta": 102.02}, "sites": [["Li", "2e", 0.0452, 0.25, 0.0909], ["Li", "2e", 0.6516, 0.25, 0.305], ["Li", "2e", 0.8537, 0.25, 0.7052], ["Sn", "2e", 0.2411, 0.25, 0.4841], ["Sn", "2e", 0.4515, 0.25, 0.9024]], "relaxed_in": "r²SCAN", "starting_structure": "a calculated one from the Open Quantum Materials Database"}, "ground_state": {"method": "r²SCAN", "program": "our DFT code", "energy_above_hull_meV_per_atom": 10, "magnetic_order": "none"}, "notes_on_the_results": {"notes": ["The remaining notes are on the crystal's structure and ground state.", "The crystal's structure is within 0.1 Å of space group Cmcm."]}, "run_times": {"this_property": ["Our DFT code, r²SCAN single point with Bader charges (10 atoms, 480 k-points): 5 s on 16 vCPUs (AMD EPYC)."]}}